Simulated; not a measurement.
{"formula": "C17H16O2", "space_group": "P-1", "property": "orbital make-up of the electronic states", "method": {"name": "r²SCAN+rVV10, with Löwdin's projections of the states", "program": "our DFT code", "known_error": "In our tests on 61 crystals, our DFT code and VASP agreed within 0.05 eV on a centre and 1 point on a share nine times in ten, but another choice of orbitals often changes a share by 10 to 60% of itself, and typically moves a centre by 0.1 eV, or by 0.3 for an early metal's d and 0.7 for a metal's p."}, "notes": ["Our DFT code projects the states on free atoms' orbitals, made orthogonal by Löwdin's method, and our own script averages over energy, so counts and shares are approximate.", "A shell's centre is the mean energy of the middle 80% of its filled states, over all its element's atoms, and its marks are the means around their 10% and 90% points. Its count includes its share of the bonds, so a formally empty shell has one too.", "What a shell has below the lowest energy that is counted, as in the 2s bands of N, O and F, is left out, so its count can be short.", "Energies are from the valence-band top, and states are counted down to −12 eV. A shell may have gaps between its marks, so its centre is a mean and needn't be a level. Weight in a distant band can pull a mark far out, and the centre too.", "The shares of the highest filled and the lowest empty state are means over any states that are degenerate with them. Those within 0.3 eV can differ, since a flatter band nearby can outweigh that state.", "The rest of the states lies in shells that aren't named, such as most elements' outer s, or in no orbital, as between the atoms.", "The remaining notes are on the crystal's structure and ground state.", "In a crystal of molecules, the gap in r²SCAN+rVV10 was typically 35 to 45% narrower than by G₀W₀ in our tests."], "structure": {"cell": {"a": 5.805, "b": 9.401, "c": 12.456, "alpha": 112.28, "beta": 92.03, "gamma": 98.44}, "sites": [["C", "2i", 0.0088, -0.0067, 0.2195], ["C", "2i", 0.0108, 0.2857, 0.1672], ["C", "2i", 0.0292, 0.8729, 0.2563], ["C", "2i", 0.1518, 0.1622, 0.1117], ["C", "2i", 0.179, 0.0399, 0.1574], ["C", "2i", 0.2203, 0.7966, 0.2315], ["C", "2i", 0.2182, 0.5812, 0.4344], ["C", "2i", 0.2176, 0.7317, 0.5147], ["C", "2i", 0.2742, 0.3332, 0.1786], ["C", "2i", 0.3714, 0.9631, 0.1337], ["C", "2i", 0.3916, 0.8423, 0.17], ["C", "2i", 0.372, 0.411, 0.1027], ["C", "2i", 0.384, 0.1935, 0.5151], ["C", "2i", 0.3844, 0.3443, 0.5956], ["C", "2i", 0.4159, 0.3762, 0.2941], ["C", "2i", 0.417, 0.5409, 0.3785], ["C", "2i", 0.4172, 0.845, 0.5407], ["H", "2i", 0.0605, 0.7116, 0.753], ["H", "2i", 0.0935, 0.6765, 0.8872], ["H", "2i", 0.1067, 0.1627, 0.6969], ["H", "2i", 0.0624, 0.4932, 0.4156], ["H", "2i", 0.0609, 0.7603, 0.5573], ["H", "2i", 0.1438, 0.9505, 0.7629], ["H", "2i", 0.1525, 0.125, 0.0179], ["H", "2i", 0.2368, 0.7032, 0.2606], ["H", "2i", 0.228, 0.1052, 0.4949], ["H", "2i", 0.2295, 0.3743, 0.6393], ["H", "2i", 0.3103, 0.4438, 0.962], ["H", "2i", 0.3448, 0.2952, 0.3334], ["H", "2i", 0.4201, 0.9623, 0.6041], ["H", "2i", 0.4046, 0.6412, 0.7218], ["H", "2i", 0.5072, -0.0006, 0.0871], ["H", "2i", 0.5424, 0.7844, 0.1513], ["O", "2i", 0.2298, 0.3922, 0.0122], ["O", "2i", 0.4262, 0.5147, 0.8765]], "relaxed_in": "r²SCAN+rVV10", "starting_structure": "a measured one from the Crystallography Open Database"}, "values": {"filled_shells": {"C 2p": {"electrons_per_atom": 2.8, "centre_eV": -4.39, "lower_mark_eV": -9.1, "upper_mark_eV": -0.8}, "H 1s": {"electrons_per_atom": 0.7, "centre_eV": -5.53, "lower_mark_eV": -9.8, "upper_mark_eV": -2.6}, "O 2p": {"electrons_per_atom": 4.7, "centre_eV": -4.2, "lower_mark_eV": -8.7, "upper_mark_eV": -1.3}}, "shares_within_0.3_eV_of_the_valence_band_top_percent": {"C 2p": 96, "H 1s": 2, "O 2p": 1, "the rest": 1}, "shares_within_0.3_eV_of_the_conduction_band_bottom_percent": {"C 2p": 83, "O 2p": 6, "H 1s": 3, "the rest": 8}, "shares_of_the_highest_filled_state_percent": {"C 2p": 96, "H 1s": 2, "O 2p": 1, "the rest": 1}, "shares_of_the_lowest_empty_state_percent": {"C 2p": 78, "O 2p": 13, "H 1s": 2, "the rest": 7}}, "ground_state": {"method": "r²SCAN+rVV10", "program": "our DFT code", "energy_above_hull_meV_per_atom": 162, "magnetic_order": "none"}, "notes_on_the_results": {"notes": ["The remaining notes are on the crystal's structure and ground state.", "Its volume ends 7% smaller than in the measured structure from which it began. The calculation leaves out thermal and zero-point expansion."]}, "run_times": {"this_property": ["Our DFT code, r²SCAN+rVV10 single point with density of states (70 atoms, 45 k-points, 350-point k-mesh for the density of states): 4.1 min on 16 vCPUs (Intel Xeon)."]}}